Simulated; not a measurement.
{"formula": "Ho2SiO4Se", "space_group": "Pbcm", "property": "lattice thermal conductivity", "of": {"temperature_K": 600}, "method": {"name": "the phonons' Boltzmann equation with three-phonon, four-phonon and isotope scattering, and wave-like tunnelling between branches, on forces from r²SCAN", "program": "Our DFT code, phono3py 4.13 and FourPhonon 1.3, with our own scripts for the force constants", "known_error": "In our test of r²SCAN near 300 K on 44 crystals that are bonded in three dimensions, it lay typically 13% above single crystals' measured values and 50% above polycrystals', and one in ten was off by a factor of 2."}, "notes": ["The crystal is taken as perfectly ordered, and any mixing of its elements on one kind of site, as in a solid solution, would usually lower the conductivity, and greatly if their masses differ widely.", "The conductivity is a mean over directions, for the perfect lattice as it is at 0 K, whether or not that survives to this temperature.", "The force constants were fitted to the forces in 46 randomly displaced supercells, with Born charges found by perturbation theory in our DFT code with r²SCAN.", "The strongest bonds set the cubic forces' share, which says little of a loosely held atom.", "The carriers' medians are weighted by the heat that each mode carries, and that of the free path needn't be the product of the other two. These medians follow whichever modes still carry the heat, so more scattering can raise them.", "Branches are counted from the lowest at each wavevector.", "The phonons' mesh has 147 wavevectors, and a listed mode's share of the heat is that of all its equivalent wavevectors together. The modes nearest Γ also stand for the longer waves that the mesh misses, so their shares, and those of the lowest frequencies, depend on the mesh.", "Tunnelling between branches is in the conductivity, and is left out of the shares of the heat and of the medians.", "The 4f levels of Ho, which scatter phonons and hold heat in a real crystal, are left out.", "An element's sites are numbered in the order in which the structure lists them.", "Wavevectors q are in the reciprocal axes of the conventional cell.", "Our tests of these vibrations against measurement had no crystal with a partly filled 4f shell in the core.", "The remaining notes are on the crystal's structure and ground state.", "Ho is calculated as trivalent, with its 4f electrons held in the core, so their moment and levels are left out. Its PAW file is pslibrary's, regenerated with an added f projector that was set by agreement with VASP.", "The gap in r²SCAN is usually too narrow, but the 4f levels that are left out, above all Pr's and Tb's, can really lie inside a wide gap, and make the real one narrower still."], "structure": {"cell": {"a": 5.971, "b": 6.891, "c": 10.724}, "sites": [["Ho", "4c", 0.1079, 0.25, 0], ["Ho", "4d", 0.3684, 0.5283, 0.25], ["Si", "4c", 0.6125, 0.25, 0], ["O", "8e", 0.2236, 0.5682, 0.0319], ["O", "8e", 0.4451, 0.2407, 0.6208], ["Se", "4d", 0.0756, 0.8731, 0.25]], "relaxed_in": "r²SCAN", "starting_structure": "a calculated one from the Materials Project"}, "values": {"conductivity_W_per_m_K": 1.6, "conductivity_by_axis_W_per_m_K": {"a": 1.4, "b": 2.2, "c": 1.3}, "isotopically_pure_conductivity_W_per_m_K": 1.6, "conductivity_in_100_nm_grains_W_per_m_K": 1.4, "conductivity_by_axis_within_one_100_nm_grain_W_per_m_K": {"a": 1.2, "b": 1.9, "c": 1.2}, "frequency_below_which_heat_is_carried_in_100_nm_grains_cm-1": {"50%": 68, "90%": 378}, "percent_of_heat_by_the_lowest_three_branches_in_100_nm_grains": 46, "lattice_thermal_diffusivity_mm2_per_s": 0.59, "isochoric_heat_capacity_MJ_per_m3_K": 2.74, "heat_carriers": {"median_free_path_nm": 6.8, "median_speed_km_per_s": 2.2, "median_lifetime_ps": 3.3, "percent_of_heat_capacity_that_carries_half_the_heat": 0.93}, "frequency_below_which_heat_is_carried_cm-1": {"50%": 55, "90%": 334}, "percent_of_heat_by_frequency_cm-1": {"0 to 50": 44, "50 to 100": 26, "100 to 150": 10, "150 to 200": 5, "200 to 250": 1, "250 to 300": 2, "300 to 350": 3, "350 to 400": 1, "400 to 450": 1, "450 to 500": 2, "over 500": 4}, "percent_of_heat_by_branch": {"1": 18, "2": 21, "3": 14, "4": 2, "5": 3, "6": 2, "7 to 96": 41}, "modes_that_carry_the_most_heat": [{"branch": 3, "at": "q = (0, 1/7, 0)", "equivalent_wavevectors": 2, "frequency_cm-1": 39, "speed_km_per_s": 5.3, "lifetime_ps": 12, "percent_of_heat": 5.1}, {"branch": 3, "at": "q = (1/7, 0, 0)", "equivalent_wavevectors": 2, "frequency_cm-1": 41, "speed_km_per_s": 4.5, "lifetime_ps": 10, "percent_of_heat": 3.8}, {"branch": 1, "at": "q = (0, 1/7, 0)", "equivalent_wavevectors": 2, "frequency_cm-1": 20, "speed_km_per_s": 2.8, "lifetime_ps": 28, "percent_of_heat": 3.0}, {"branch": 2, "at": "q = (0, 1/7, 0)", "equivalent_wavevectors": 2, "frequency_cm-1": 22, "speed_km_per_s": 3.1, "lifetime_ps": 21, "percent_of_heat": 2.9}, {"branch": 3, "at": "q = (1/7, 1/7, 0)", "equivalent_wavevectors": 4, "frequency_cm-1": 54, "speed_km_per_s": 4.1, "lifetime_ps": 5.9, "percent_of_heat": 2.9}, {"branch": 2, "at": "q = (1/7, 1/7, 0)", "equivalent_wavevectors": 4, "frequency_cm-1": 32, "speed_km_per_s": 2.8, "lifetime_ps": 12, "percent_of_heat": 2.8}, {"branch": 2, "at": "q = (1/7, 0, 0)", "equivalent_wavevectors": 2, "frequency_cm-1": 25, "speed_km_per_s": 2.9, "lifetime_ps": 17, "percent_of_heat": 2.6}, {"branch": 2, "at": "q = (0, 1/7, 1/3)", "equivalent_wavevectors": 4, "frequency_cm-1": 39, "speed_km_per_s": 3.0, "lifetime_ps": 7.2, "percent_of_heat": 2.4}], "heat_capacity_weighted_anharmonic_linewidth_percent_of_frequency": 3.7, "cubic_forces_at_classical_thermal_displacements_percent_of_harmonic": 20, "four_phonon_percent_of_heat_carrying_phonons_scattering": 8, "tunnelling_percent_of_conductivity": 24}, "ground_state": {"method": "r²SCAN", "program": "our DFT code", "energy_above_hull_meV_per_atom": 0, "magnetic_order_without_4f_moments": "none"}, "notes_on_the_results": {"notes": ["The conductivity would be 7% higher without four-phonon scattering, and unchanged in the relaxation-time approximation.", "Our own correction for the longest sound waves, which phono3py's mesh samples poorly, gives 11% of the conductivity.", "The grains' walls are taken to scatter every phonon. The conductivity in grains includes 0.38 W/(m K) of tunnelling, which was calculated again with the walls' scattering added to the modes' widths. The values by axis within one grain include tunnelling.", "Tunnelling isn't calculated again for the mean values without four-phonon scattering and with one isotope of each element, but is held at 0.38 W/(m K).", "By the fitted force constants, the lowest optical mode at Γ is 49 cm⁻¹, with 85% of its kinetic energy on Ho (82% on Ho1); and the lowest mode of the waves that double the cell, at q = (0, 0, 1/2), is 42 cm⁻¹, moving the atoms mostly along b, with 70% of its kinetic energy on Ho (45% on Ho1 and 25% on Ho2), 15% on Se and 10% on O. A mode can be low because its atoms are heavy, so these shares needn't show which atom is held most loosely.", "A separate calculation of its harmonic spectrum, by frozen waves, found no imaginary mode at its own wavevectors."]}, "run_times": {"this_property": ["Drawing of randomly displaced supercells: 2 s on 4 vCPUs (AMD EPYC).", "Our DFT code, r²SCAN single point, 50 runs: from 8 s (96 atoms, 2 k-points) to 59 s (160 atoms, 6 k-points) on 16 vCPUs (AMD EPYC), summing to 18 min.", "Our DFT code, r²SCAN DFPT permittivity and Born charges with their ground state (32 atoms, 24 k-points, 192-point k-mesh for the field's response in a reduced basis): 3.0 min on 16 vCPUs (AMD EPYC).", "phono3py and FourPhonon, phonon Boltzmann transport with three-phonon scattering and randomly sampled four-phonon processes, after a fit of force constants to given forces (32 atoms, 147 three-phonon q-points): 6.2 min on 16 vCPUs (AMD EPYC).", "Together these used 7.3 vCPU-hours."]}}